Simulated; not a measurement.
{"series": "The I2 stacking fault on (0 0 0 1) in wurtzite crystals", "what_changes": "the crystal", "about": "These values are gathered from the members' own records, and the series may have further members that aren't given here. A pair of members is compared in the methods that have both. The methods disagree on it if two put it in opposite orders, each by more than any stated margin, and it's otherwise too close to tell if one is within that margin. Signs are counted likewise. A percentage is null where the mean size is within the margin. Agreement between methods doesn't show that they're right.", "quantities": [{"quantity": "the fault's energy, in mJ/m²", "methods_and_checks": ["r²SCAN relaxed a member in the DFT code, with plane waves and PAW, and any other functional is a single point on that structure, scaled to its own volume but for HSE06 and TASK. Against measured intrinsic, I2 and single Shockley faults in 20 semiconductors, the median error was 10% (6 mJ/m²) in r²SCAN, 11% in HSE06, 18% in PBEsol and 29% in LDA. r²SCAN missed by a factor of 1.7 to 4.6 in ZnO, where it was low, and in GaN, InN, BeO, ZnS and ZnSe, where it was high. Other stackings' energies weren't checked."], "members": [{"member": "BeO", "r2SCAN": 75.6, "HSE06": 87.6, "PBEsol": 70.6, "LDA": 65.9}, {"member": "BN", "r2SCAN": -236.0, "HSE06": -237.0, "PBEsol": -212.0, "LDA": -227.0}, {"member": "AlN", "r2SCAN": 213.0, "HSE06": 233.0, "PBEsol": 196.0, "LDA": 202.0}, {"member": "SiC", "r2SCAN": -43.8, "HSE06": -31.6, "PBEsol": -32.6, "LDA": -35.4}, {"member": "ZnO", "r2SCAN": 68.4, "HSE06": 81.9, "PBEsol": 53.6, "LDA": 51.5}, {"member": "ZnS", "r2SCAN": -13.3, "HSE06": -6.6, "PBEsol": -14.0, "LDA": -18.0}, {"member": "GaN", "r2SCAN": 52.3, "HSE06": 70.9, "PBEsol": 43.2, "LDA": 40.3}, {"member": "GaP", "r2SCAN": -52.1, "HSE06": -44.0, "PBEsol": -45.6, "LDA": -49.7}, {"member": "GaAs", "r2SCAN": -55.6, "HSE06": -48.1, "PBEsol": -52.4, "LDA": -56.3}, {"member": "CdS", "r2SCAN": 12.2, "HSE06": 12.0, "PBEsol": 7.4, "LDA": 4.6}, {"member": "CdSe", "r2SCAN": 1.3, "HSE06": 1.0, "PBEsol": -3.0, "LDA": -6.0}, {"member": "InN", "r2SCAN": 84.0, "HSE06": 101.0, "PBEsol": 68.8, "LDA": 68.9}, {"member": "InP", "r2SCAN": -21.6, "HSE06": -18.7, "PBEsol": -21.9, "LDA": -25.6}, {"member": "InAs", "r2SCAN": -29.7, "HSE06": -27.2, "PBEsol": -32.0, "LDA": -35.7}], "agreement": {"margin": 2.0, "all methods": {"on_each_member's_sign": {"agree": 13, "disagree": 0, "too_close_to_tell": 1}, "on_each_pair's_order": {"agree": 89, "disagree": 0, "too_close_to_tell": 2}}, "HSE06 against r2SCAN": {"on_each_member's_sign": {"agree": 13, "disagree": 0, "too_close_to_tell": 1}, "on_each_pair's_order": {"agree": 91, "disagree": 0}, "mean_difference": 8.54, "mean_absolute_difference_as_percent_of_the_mean_size": 12.8, "mean_absolute_difference_in_changes_between_members_as_percent_of_their_mean_size": 7.9}, "PBEsol against r2SCAN": {"on_each_member's_sign": {"agree": 13, "disagree": 0, "too_close_to_tell": 1}, "on_each_pair's_order": {"agree": 89, "disagree": 0, "too_close_to_tell": 2}, "mean_difference": -2.04, "mean_absolute_difference_as_percent_of_the_mean_size": 12.3, "mean_absolute_difference_in_changes_between_members_as_percent_of_their_mean_size": 11.6}, "LDA against r2SCAN": {"on_each_member's_sign": {"agree": 13, "disagree": 0, "too_close_to_tell": 1}, "on_each_pair's_order": {"agree": 90, "disagree": 0, "too_close_to_tell": 1}, "mean_difference": -5.37, "mean_absolute_difference_as_percent_of_the_mean_size": 12.0, "mean_absolute_difference_in_changes_between_members_as_percent_of_their_mean_size": 8.5}}}, {"quantity": "the narrowing of the gap in the repeated cell, in eV", "methods_and_checks": ["Repeating the fault confines an edge that it doesn't bind, which lessens a narrowing or makes it negative. A lone fault has no such part. r²SCAN relaxed a member in the DFT code, with plane waves and PAW, and any other functional is a single point on that structure, scaled to its own volume but for HSE06 and TASK. Against 12 measured falls of an exciton's energy at stacking faults, HSE06's narrowing had a median error of 23% (0.03 eV). It was within 15% for six of seven faults in 4H-SiC and 78% too large for the (4,1) fault, and 31 to 52% too small in GaN, ZnO and GaAs. Other boundaries' levels weren't checked. Cells half as long again moved five narrowings by 0.02 eV (14%) on average, and more than doubled 3C-SiC's, which is polar."], "members": [{"member": "BeO", "HSE06": 0.058, "r2SCAN": 0.061, "TASK": 0.074}, {"member": "BN", "HSE06": -0.047, "r2SCAN": -0.043, "TASK": 0.029}, {"member": "AlN", "HSE06": 0.538, "r2SCAN": 0.471, "TASK": 0.71}, {"member": "SiC", "HSE06": 0.324, "r2SCAN": 0.334, "TASK": 0.393}, {"member": "ZnO", "HSE06": 0.064, "r2SCAN": 0.053, "TASK": 0.076}, {"member": "ZnS", "HSE06": 0.012, "r2SCAN": 0.012, "TASK": 0.02}, {"member": "GaN", "HSE06": 0.076, "r2SCAN": 0.069, "TASK": 0.089}, {"member": "GaP", "HSE06": -0.006, "r2SCAN": -0.012, "TASK": 0.013}, {"member": "GaAs", "HSE06": 0.002, "r2SCAN": 0.003, "TASK": 0.0}, {"member": "CdS", "HSE06": 0.023, "r2SCAN": 0.023, "TASK": 0.032}, {"member": "CdSe", "HSE06": 0.014, "r2SCAN": 0.015, "TASK": 0.021}, {"member": "InN", "HSE06": 0.078, "r2SCAN": 0.058, "TASK": 0.086}, {"member": "InP", "HSE06": 0.013, "r2SCAN": 0.014, "TASK": 0.019}, {"member": "InAs", "HSE06": 0.007, "r2SCAN": 0.009, "TASK": 0.011}], "agreement": {"margin": 0.01, "all methods": {"on_each_member's_sign": {"agree": 10, "disagree": 2, "too_close_to_tell": 2}, "on_each_pair's_order": {"agree": 64, "disagree": 4, "too_close_to_tell": 23}}, "r2SCAN against HSE06": {"on_each_member's_sign": {"agree": 11, "disagree": 0, "too_close_to_tell": 3}, "on_each_pair's_order": {"agree": 75, "disagree": 0, "too_close_to_tell": 16}, "mean_difference": -0.00636, "mean_absolute_difference_as_percent_of_the_mean_size": 10.5, "mean_absolute_difference_in_changes_between_members_as_percent_of_their_mean_size": 11.7}, "TASK against HSE06": {"on_each_member's_sign": {"agree": 10, "disagree": 1, "too_close_to_tell": 3}, "on_each_pair's_order": {"agree": 66, "disagree": 3, "too_close_to_tell": 22}, "mean_difference": 0.0298, "mean_absolute_difference_as_percent_of_the_mean_size": 33.4, "mean_absolute_difference_in_changes_between_members_as_percent_of_their_mean_size": 29.4}}}]}